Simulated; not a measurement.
{"formula": "Sr4ThN4", "space_group": "C2/m", "property": "band gap", "method": {"name": "HSE06, without phonons or spin–orbit coupling, but for the values that name the coupling", "program": "dft", "known_error": "In our tests on 27 semiconductors to which it gave under 1 eV, HSE06 missed the measured gap by 0.2 eV on average."}, "notes": ["The change that spin–orbit coupling makes to the gap is from HSE06 made self-consistent with it.", "In our tests on 16 gaps under 4 eV, HSE06 with the coupling was 0.2 eV narrower than measured on average, and it can be 1 eV narrower in an ionic crystal.", "Coordinates of k are in the reciprocal axes of the conventional cell."], "caution": "The crystal's structure or ground state is in some doubt; see the notes after the results.", "structure": {"cell": {"a": 12.559, "b": 3.783, "c": 9.453, "beta": 120.97}, "sites": [["Sr", "4i", 0.2064, 0, 0.8195], ["Sr", "4i", 0.3813, 0, 0.6215], ["Th", "2a", 0, 0, 0], ["N", "4i", 0.1993, 0, 0.2845], ["N", "4i", 0.4181, 0, 0.0918]], "relaxed_in": "r²SCAN", "starting_structure": "a calculated one from the Alexandria database"}, "values": {"band_gap_eV": 0.36, "gap_type": "indirect", "valence_top_at": "zone-boundary point k = (1, 0, 0)", "conduction_bottom_at": "Γ", "least_direct_gap_eV": 0.56, "least_direct_gap_at": "Γ", "band_gap_with_spin_orbit_eV": 0.23, "least_direct_gap_with_spin_orbit_eV": 0.5}, "ground_state": {"method": "r²SCAN", "program": "dft", "energy_above_hull_meV_per_atom": 54, "band_gap_eV": 0.0, "band_gap_with_spin_orbit_eV": 0.0, "magnetic_order": "none"}, "notes_on_the_results": {"notes": ["The remaining notes are on the crystal's structure and ground state.", "The ground state's bands, in r²SCAN, touch or overlap only slightly, and that functional can close a real gap.", "Spin–orbit coupling takes the ground state's density of states at the Fermi level from 0.03 to 0.14 per eV per atom."]}, "run_times": {"this_property": ["HSE06 single point with band energies, 4 runs (9 atoms): from 19 s (54 k-points, bands at 4 k-points) to 51 s (108 k-points, bands at 4 k-points) on 16 vCPUs (Intel Xeon), summing to 2.0 min.", "HSE06+SOC single point with band energies, 2 runs (9 atoms, 54 k-points): 2.2 min (bands at 5 k-points) and 2.5 min (bands at 2 k-points) on 16 vCPUs (Intel Xeon).", "Together these used 1.8 vCPU-hours."]}}